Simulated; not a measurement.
{"formula": "Ca5GeSe6", "space_group": "C2/m", "property": "band gap", "method": {"name": "HSE06, without phonons or spin–orbit coupling, but for the values that name the coupling", "program": "dft", "known_error": "In our tests on 150 semiconductors to which it gave 1 to 4 eV, HSE06 missed the measured gap by 0.3 eV on average, and was up to about 1 eV too narrow in ionic ones."}, "notes": ["HSE06's band edges were sought on its k-mesh, at points where the ground state's bands lie at or near their edges, and where its own levels pointed to a narrower gap. So a place that symmetry doesn't fix is usually taken from those bands, and is only rough.", "Coordinates of k are in the reciprocal axes of the conventional cell."], "structure": {"cell": {"a": 7.191, "b": 12.453, "c": 7.19, "beta": 109.47}, "sites": [["Ca", "2a", 0, 0, 0], ["Ca", "4g", 0, 0.3338, 0], ["Ca", "4h", 0, 0.1667, 0.5], ["Ge", "2d", 0, 0.5, 0.5], ["Se", "4i", 0.2543, 0, 0.7459], ["Se", "8j", 0.2461, 0.3361, 0.7469]], "relaxed_in": "r²SCAN+rVV10", "starting_structure": "a calculated one from the Alexandria database"}, "values": {"band_gap_eV": 2.92, "gap_type": "indirect", "valence_top_at": "near k = (0.25, 0, 0.25)", "conduction_bottom_at": "zone-boundary point k = (0.5, 0.5, −0.5)", "least_direct_gap_eV": 3.25, "least_direct_gap_at": "zone-boundary point k = (0, 1, 0)", "band_gap_with_spin_orbit_eV": 2.91}, "ground_state": {"method": "r²SCAN+rVV10", "program": "dft", "energy_above_hull_meV_per_atom": 40, "band_gap_eV": 2.48, "magnetic_order": "none"}, "notes_on_the_results": {"notes": ["The gap with spin–orbit coupling is HSE06's, less the 0.01 eV that the coupling takes from the gap in r²SCAN on this structure."]}, "run_times": {"this_property": ["HSE06 single point with band energies (12 atoms, 36 k-points, bands at 5 k-points): 36 s on 16 vCPUs (AMD EPYC).", "r²SCAN single point, 2 runs (12 atoms): 12 s (32 k-points) and 27 s (135 k-points) on 4 vCPUs (AMD EPYC).", "r²SCAN single point with band energies, 2 runs (12 atoms, 32 k-points): 9 s (bands at 56 k-points) and 16 s (bands at 80 k-points) on 16 vCPUs (AMD EPYC).", "r²SCAN+SOC single point with band energies (12 atoms, 32 k-points, with a search for the band edges over many further k-points): 30 s on 16 vCPUs (AMD EPYC).", "Together these used 27 vCPU-minutes.", "Of these, the runs added for a study of the band edges with spin–orbit coupling (methods run: r²SCAN, r²SCAN+SOC) used 17 vCPU-minutes.", "A calculation may also rest on runs that weren't added for it."]}}